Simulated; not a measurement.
{"formula": "CuInCr4S8", "space_group": "F-43m", "property": "magnetic ground state among collinear orders", "method": {"name": "r²SCAN", "program": "dft", "known_error": "On insulators without a U in our tests, it told rightly whether a magnet has a net moment or is an antiferromagnet in 124 of 135, missed measured ordered moments by 0.4 μB on average, and gave an order to 9 of 22 that really have none."}, "notes": ["The moments are spins alone, and a site's is that within a sphere whose radius is about 0.4 of its atom's shortest bond.", "A label such as S1 counts that element's sites, in the structure's order."], "caution": "Some of these results are doubtful; see the notes after them.", "values": {"magnetic_order": "antiferromagnetic", "kind_of_order_is_decided_in_this_method": true, "net_moment_μB_per_formula_unit": 0.0, "site_moments_μB": {"Cr": [2.7, -2.7], "S1": [0.07, -0.07]}, "list_of_orders": [{"order": "parallel spins", "energy_meV_per_magnetic_atom": 0}, {"order": "the ground state's order (spins opposed in 2/3 of the Cr–Cr pairs at 3.45 Å and none at 3.69 Å)", "energy_meV_per_magnetic_atom": 1.6}, {"order": "spins opposed in none of the Cr–Cr pairs at 3.45 Å and half at 3.69 Å", "energy_meV_per_magnetic_atom": 6.1}, {"order": "spins opposed in none of the Cr–Cr pairs at 3.45 Å and 2/3 at 3.69 Å", "energy_meV_per_magnetic_atom": 8.8}]}, "structure": {"cell": {"a": 10.073}, "sites": [["Cu", "4a", 0, 0, 0], ["In", "4c", 0.25, 0.25, 0.25], ["Cr", "16e", 0.6304, 0.6304, 0.6304], ["S", "16e", 0.3897, 0.3897, 0.3897], ["S", "16e", 0.8676, 0.8676, 0.8676]], "relaxed_in": "r²SCAN", "starting_structure": "a calculated one from the Materials Cloud three-dimensional crystals database, as copied in the data set Massive Atomic Diversity"}, "ground_state": {"method": "r²SCAN", "program": "dft", "energy_above_hull_meV_per_atom": 0}, "notes_on_the_results": {"notes": ["By their coarse meshes of k-points, the list's energies can be several meV off.", "Spins are opposed in 2/3 of the Cr–Cr pairs at 3.41 Å and in none at 3.71 Å. The spins form (100) layers 2.4 to 2.6 Å apart, two up and two down.", "This is the lowest state found from eight collinear starts. The list's distances and energies, per Cr, are from rougher runs with fewer k-points, on the structure relaxed from parallel spins. With the two compared states relaxed and with the full k-points, this state lies 3.5 meV per Cr below parallel spins. The list leaves out further states, from +19.0 up.", "In its magnetic order, a distortion strains the crystal by up to 0.3% and shifts atoms by up to 0.01 Å, which is averaged out in the structure that is given.", "Without a U, the gap in r²SCAN of a compound with moments on an open d shell can be several times too narrow."]}}